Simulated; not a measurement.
{"formula": "InAs", "space_group": "F-43m", "property": "point defect", "of": {"defect": "Hf on In's site"}, "method": {"name": "DD-RSH-CAM supercell at one k-point, with the atoms relaxed from where r²SCAN+rVV10 left them after a search in PBEsol, and corrected for its size, with r²SCAN+rVV10's changes of energy in a larger supercell of 128 atoms", "program": "VASP 6.6.1, with our DFT code for the band gap and the permittivities, and pydefect 0.10.1 for the correction", "known_error": "Seventeen donors' levels were 0.19 eV from measured ones on average, but the six deeper than 0.1 eV were 0.4 off and the worst 1.7; those tests had no larger supercell and no relaxation in the hybrid. This method failed a later check on impurities in Ge, which was that check's only host with a gap under 1 eV. It missed 3 of 7 measured levels, and we allowed at most a fifth. With each missed one put at a band edge, it was off by 30% of the gap on average, and a guess of mid-gap by 38%. That leaves out 23 more, which it hadn't settled or hadn't been run for."}, "notes": ["Those differ slightly, which adds to the error of any difference between the runs, and can by itself fail a check.", "A shallow level's depth isn't the hybrid's own, since the model takes its mass and permittivity from the study in r²SCAN.", "Spin–orbit coupling is left out, though it is strong in the 5d shell of Hf, so any level or spin that involves that shell is less sure."], "caution": "Some of these results are doubtful; see the notes after them.", "values": {"host_band_gap_eV": 0.47, "stable_charges": [1, 0], "further_charges_may_be_stable": true, "transition_levels": [{"charges": "+1/0", "above_valence_band_eV": 0.47, "below_conduction_band_eV": 0.0, "kind": "shallow donor"}]}, "structure": {"cell": {"a": 6.082}, "sites": [["In", "4a", 0, 0, 0], ["As", "4c", 0.25, 0.25, 0.25]], "relaxed_in": "r²SCAN+rVV10", "starting_structure": "a measured one from the Crystallography Open Database"}, "ground_state": {"method": "r²SCAN+rVV10", "program": "our DFT code", "energy_above_hull_meV_per_atom": 0, "magnetic_order": "none"}, "notes_on_the_results": {"notes": ["Charges from +1 to −1 were calculated, in a supercell of 54 atoms whose images lie 12.9 Å apart. There, at one mean-value k-point, away from Γ, VASP relaxed ten defect structures with PBEsol, and then, with r²SCAN+rVV10, the best at each charge that the defect held. A relaxation stops, often at its first step in the second functional, once it is predicted to gain under 4 meV more in the first or 8 meV in the second, and that gain is counted. One that runs out of steps may have up to 50 meV left. The size correction (after Kumagai and Oba) uses a static permittivity of 14.9, from our DFT code's perturbation theory with r²SCAN. That functional gives this crystal a direct gap of only 0.15 eV, so the permittivity is a rough one, from a coarse k-mesh that avoids the points of high symmetry.", "VASP then relaxed the perfect cell and two of the defect's structures in DD-RSH-CAM, on the same lattice but without dispersion forces. The perfect cell's atoms hardly moved. The valence-band top is the perfect cell's highest level, moved by r²SCAN's step from its k-point to the true top, and the gap of 0.5 eV is DD-RSH-CAM's by our DFT code. DD-RSH-CAM's share of exact exchange falls from 100% at short range to 7% at long range, which is the inverse of the crystal's electronic permittivity, and is half way between at 0.4 Å.", "With r²SCAN+rVV10, VASP also relaxed the states that are stable or nearly so in a larger supercell, of 128 atoms whose images lie 17.2 Å apart, and corrected them likewise. That changed their energies by +0.01 eV at +1. DD-RSH-CAM wasn't run in that cell, and its energies at those charges are given the same changes.", "As the Fermi level rises through the gap, the defect's charge goes from +1 to 0. (+1/0) is shallow: no deeper state of its electron was found, and a hydrogen-like model with a calculated band mass of 0.046 free-electron masses binds it by under 0.01 eV. No negative state was found to be stable in the gap.", "Counting from the valence-band top, the study from r²SCAN+rVV10's energies, in HSE06's gap of 0.4 eV, has (+1/0) shallow, under 0.01 eV from the conduction-band bottom by a hydrogen-like model.", "At a charge of +1, it has 4 As at 2.58 Å, where In had 4 As at 2.63 Å.", "The defect's own relaxation in DD-RSH-CAM gained 0.00 eV at +1 and 0.01 eV at 0.", "Where Hf has a partly filled d or f shell, its levels are less sure, since its starting structures and spins come from semilocal functionals, and a hybrid too can misplace such a shell. At a charge of −1 the extra electrons spread widely from each of the search's usual starting structures that settled in PBEsol, whose conduction band lies too low. So three distorted starting structures were relaxed again at a k-point where that band lies 0.63 eV higher. None gave a settled structure with those electrons localised in the gap. A DX centre isn't ruled out.", "With so narrow a gap in r²SCAN the bands are far from parabolic, so the band mass is rough, and so is a shallow level's depth. Only the nearest neighbours are listed, so longer bonds may be left out.", "The functionals r²SCAN+rVV10, HSE06 and DD-RSH-CAM agree that this defect can turn positive (a donor level), and that it is stable at a charge of +1 and 0. A level counts here however deep it is, and needn't dope the crystal. Further charges may be stable in each. The one level that can be compared is (+1/0): r²SCAN+rVV10, HSE06 and DD-RSH-CAM make it shallow by the same hydrogen-like model, and differ by 2% of the gap. These results aren't independent: each hybrid starts from r²SCAN+rVV10's structures and spins and tries no other charge, and r²SCAN+rVV10 takes HSE06's band edges.", "Across a series of dopants on In's site in this crystal, r²SCAN+rVV10 and HSE06 only partly agree on the trend of the levels that both give as values. Among 14 dopants, 27 pairs of those levels have the same charges and lie at least 5% of the gap apart in some functional, and both put 20 of these pairs in the same order. That leaves out any level that one of them doesn't settle, on which they may agree less. On whether a dopant can turn positive, negative, both or neither anywhere in the gap, they agree for 20 of the 21 whose stable charges both give. DD-RSH-CAM has too few of those levels to be compared.", "The remaining notes are on the crystal's structure and ground state.", "In r²SCAN+rVV10, a gap as narrow as this crystal's is often half the real one, or less."]}, "run_times": {"this_property": ["Our DFT code, r²SCAN DFPT permittivity and Born charges with their ground state (2 atoms, 9×9×9 k-mesh, 14×14×14 k-mesh for the density and further k-points of its own for the field's response): 18 s on 4 vCPUs (Intel Xeon).", "Our DFT code, RPA@r²SCAN dielectric matrix at one q-point with its ground state (2 atoms, 2×2×2 k-mesh, 505 empty bands, 150 eV screening cutoff): 3 s on 4 vCPUs (Intel Xeon).", "Our DFT code, DD-RSH-CAM single point (2 atoms, 7×7×7 k-mesh): 9 s on 16 vCPUs (Intel Xeon).", "Our DFT code, DD-RSH-CAM's screened stand-in single point with band energies, 2 runs (2 atoms, 7×7×7 k-mesh): 13 s (bands at 1 k-point) and 17 s (bands at 2 k-points) on 16 vCPUs (Intel Xeon).", "Our DFT code, r²SCAN single point, 2 runs (2 atoms): 2 s (6×6×6 k-mesh) and 6 s (9×9×9 k-mesh) on 4 vCPUs (AMD EPYC 9R45).", "Our DFT code, r²SCAN single point with band energies, 4 runs (2 atoms, 7×7×7 k-mesh): from 3 s (bands at 2 k-points) to 5 s (bands at 4 k-points) on 4 vCPUs, summing to 16 s.", "Our DFT code, HSE06 single point with band energies, 2 runs (2 atoms, 7×7×7 k-mesh): 5 s (bands at 1 k-point) and 17 s (bands at 2 k-points) on 16 vCPUs (AMD EPYC).", "Our DFT code, r²SCAN DFPT permittivity and Born charges with their ground state (2 atoms, 5×5×5 k-mesh): 16 s on 4 vCPUs (Intel Xeon Platinum 8488C).", "Our DFT code, r²SCAN DFPT Γ-point phonons with their ground state (2 atoms, 5×5×5 k-mesh): 31 s on 4 vCPUs (Intel Xeon Platinum 8259CL).", "pydefect, finite-size charge corrections, 14 runs: 2 to 4 s each on 4 vCPUs, summing to 44 s.", "Its runs, timed or not, include those on the perfect crystal, and the semilocal search for the defect's structures."]}}